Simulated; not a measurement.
{"material": "amorphous TiO₂", "defect": "Cu in place of Ti", "method": "These results are calculated by density functional theory, in the hybrid HSE06 unless a key names another functional. The film is modelled by 6 periodic cells, with no surface, which were chosen from 8 for a low energy and a wide gap. First the learned potential PET-MAD-S 1.6 quenched them from the melt at about 50 K/ps, with springs to keep hot anions from pairing. r²SCAN then aged each by keeping whichever of over 100 local disturbances lowered it, and r²SCAN+rVV10 relaxed it to zero stress. Plain r²SCAN then relaxed its atoms once more. Each site is a random Ti atom of a cell. The film only relaxes about the defect, and isn't melted or annealed with it, so an impurity that was there during growth may be bonded otherwise. Our plane-wave PAW DFT code relaxed each charge at fixed volume and spin, first in r²SCAN (500 eV) from distorted starts and from the neighbouring charges' structures, and then in HSE06 (450 eV) from the best of those, at Γ. Spin–orbit coupling and zero-point motion are left out. Charged cells have Kumagai and Oba's correction, and vertical levels that of Gake et al., both in our own code, with the film's dielectric constants from perturbation theory in r²SCAN, at Γ in one to three of its cells.", "known_error": "In our tests, mostly on vacancies, H and main-group guests in oxides and nitrides, a site's thermodynamic level in HSE06 moved by 0.05 eV in VASP at the same structures (root mean square), by 0.2 in a cell four times as large, and by 0.2 with 60% more starts, which moved a mean of six sites by 0.1. Most hardly moved, and a few by 1 eV or more. Those starts moved HSE06's vertical levels by 0.4 eV, and formation energies in both HSE06 and r²SCAN by 0.2, apart from two sites in Si₃N₄. Where we compared them, HSE06's gaps of such cells lay from about 1.5 eV under measured ones (SiO₂ and AlN) to about 1 over (Nb₂O₅), so whether a level near an edge is in a real film's gap isn't settled.", "check_against_measurements": "In HSE06, eleven vertical levels in amorphous oxides were 0.9 eV from measured absorption, photoemission and detrapping energies (root mean square), which misses our bar of 0.6, though an absorption also has the attraction that these leave out. The error in a change was 1.2 eV, against 2.1 for predicting none. HSE06's thermodynamic levels in two silicate glasses failed against redox potentials in melts: under 80% of pairs were in order, and changes were worse than predicting none. A melt compensates each charge and these cells don't, and the errors follow the defect's charge, by about 1 eV for each unit.", "definitions": "A level is the Fermi level at which two relaxed charges are equal in energy, whatever barrier lies between them. A vertical level keeps the atoms of its first charge, and has no attraction between electron and hole. Each method's edges are its own highest filled and lowest empty levels of the same cell with nothing added. They can be tail states, and they and the film's own traps can lie on the miscoordinated atoms that a fast quench leaves. U is the level at which a charge gains an electron less that at which it loses one. It is given only at sites where every carrier is on or beside the defect, and the spin on the Cu changes in both steps with no bond between anions made or broken, so its mean needn't be the difference of the mean levels. A carrier counts as spread if under about half of it lies in a sphere of 15 atoms' volume. So small a cell can't hold a shallow, hydrogen-like state. A state with no unpaired electron is spin-restricted. Each method has its own state of each charge, which is the lowest that it found, except that one with a spread carrier has to be 0.7 eV lower to count, and one with a carrier trapped elsewhere 0.5 eV. Charges that weren't tried can be lower, as the film itself can trap further carriers. A bond is any contact within 0.45 Å of the covalent radii's sum that no third atom bridges at over 80°. Formation energies have the Fermi level at the method's own valence edge, and exchange atoms with fcc Cu and ω-Ti. They leave out what the glass itself gained, where undoing the defect shows a gain. If the Cu held all the change, its formal valence would be the charge plus 4. An atom's spin or share is that in its Voronoi cell.", "charges_tried": ["0", "−1", "−2", "−3"], "site": "4 of 6", "place_angstrom": [7.01, 7.44, 2.92], "bonds_of_the_Ti_that_was_there_in_r2scan": "O at 1.84, O at 1.90, O at 1.92, O at 1.99, O at 2.02, O at 2.19 Å", "the_host_cells_atoms_by_number_of_bonds_in_r2scan": {"O": {"2": 16, "3": 46, "4": 10}, "Ti": {"4": 2, "5": 7, "6": 22, "7": 5}}, "structure_before_relaxing_made_from_the_r2scan_host": {"lattice_angstrom": [[10.589, 0.21, 0.247], [0.209, 10.843, 0.093], [0.248, 0.098, 10.787]], "positions_angstrom": {"O1": [4.36, 4.48, 0.69], "O2": [4.4, 3.55, 3.91], "O3": [6.6, 5.68, 9.8], "O4": [8.26, 1.69, 6.59], "O5": [0.23, 1.23, 9.55], "O6": [7.53, 3.65, 0.26], "O7": [5.27, 7.75, 9.95], "O8": [6.3, 8.4, 4.4], "O9": [2.71, 1.0, 9.96], "O10": [9.65, 1.86, 1.42], "O11": [5.15, 6.38, 3.42], "O12": [9.17, 4.1, 5.79], "O13": [9.73, 1.47, 4.36], "O14": [2.16, 7.64, 7.29], "O15": [6.7, 1.44, 4.33], "O16": [5.92, 8.26, 1.43], "O17": [1.65, 4.91, 0.65], "O18": [1.21, 3.0, 5.16], "O19": [9.97, 8.36, 7.82], "O20": [5.02, 11.01, 8.32], "O21": [1.53, 2.36, 2.55], "O22": [9.52, 4.67, 0.93], "O23": [6.15, 6.33, 6.13], "O24": [5.36, 10.74, 5.59], "O25": [3.48, 8.51, 4.7], "O26": [8.58, 3.46, 3.26], "O27": [1.55, 10.95, 1.4], "O28": [8.72, 2.81, 9.04], "O29": [8.7, 8.13, 2.75], "O30": [2.65, 4.91, 3.05], "O31": [4.94, 8.17, 7.07], "O32": [1.84, 6.01, 9.26], "O33": [10.25, 10.26, 3.14], "O34": [4.23, 5.68, 8.46], "O35": [10.91, 2.48, 7.53], "O36": [5.1, 2.55, 6.89], "O37": [10.17, 9.68, 0.49], "O38": [9.34, 7.13, 9.93], "O39": [0.26, 6.91, 0.8], "O40": [6.67, 3.71, 5.25], "O41": [6.74, 1.2, 0.63], "O42": [2.88, 9.31, 10.65], "O43": [2.73, 1.71, 7.47], "O44": [11.11, 8.79, 5.41], "O45": [5.82, 2.89, 9.52], "O46": [7.45, 5.16, 7.65], "O47": [3.3, 1.69, 4.91], "O48": [8.9, 10.67, 8.82], "O49": [8.42, 9.99, 5.31], "O50": [7.3, 6.3, 1.31], "O51": [4.2, 1.84, 1.37], "O52": [4.95, 10.31, 0.23], "O53": [2.67, 10.22, 6.71], "O54": [0.58, 3.67, 9.79], "O55": [10.02, 5.3, 8.28], "O56": [1.89, 4.13, 7.5], "O57": [6.98, 10.3, 2.7], "O58": [10.8, 6.26, 3.55], "O59": [3.26, 3.32, 9.47], "O60": [7.68, 5.84, 3.73], "O61": [0.97, 5.72, 5.89], "O62": [1.43, 8.18, 2.59], "O63": [10.82, 11.07, 6.74], "O64": [1.62, 10.93, 4.31], "O65": [6.15, 3.85, 2.23], "O66": [8.93, 6.74, 6.02], "O67": [0.88, 9.55, 8.85], "O68": [3.35, 6.85, 1.35], "O69": [7.35, 7.69, 8.48], "O70": [3.64, 5.91, 5.79], "O71": [7.95, 9.17, 10.67], "O72": [3.68, 9.83, 2.31], "Ti73": [6.67, 10.25, 0.93], "Ti74": [4.72, 7.19, 5.14], "Ti75": [4.5, 4.93, 2.55], "Ti76": [3.33, 4.97, 10.17], "Ti77": [9.33, 1.34, 7.91], "Ti78": [10.54, 7.0, 5.12], "Ti79": [0.19, 1.1, 2.45], "Ti80": [3.29, 0.39, 0.86], "Ti81": [7.06, 7.41, 10.6], "Ti82": [7.59, 5.26, 5.56], "Ti83": [10.26, 8.7, 2.05], "Ti84": [9.67, 3.01, 10.75], "Ti85": [5.87, 6.61, 8.03], "Ti86": [2.47, 3.14, 3.86], "Ti87": [4.48, 9.92, 6.96], "Ti88": [1.69, 1.22, 5.97], "Ti89": [2.62, 5.83, 7.33], "Ti90": [1.63, 6.22, 1.99], "Ti91": [8.24, 2.57, 4.84], "Ti92": [4.11, 8.37, 0.59], "Ti93": [1.15, 9.03, 7.07], "Ti94": [7.24, 4.03, 9.18], "Ti95": [2.43, 9.41, 3.56], "Ti96": [5.74, 2.72, 0.76], "Ti97": [8.95, 6.79, 8.0], "Ti98": [1.48, 10.5, 10.35], "Ti99": [6.82, 10.24, 4.49], "Ti100": [10.8, 4.31, 6.84], "Ti101": [9.6, 9.2, 9.55], "Ti102": [10.9, 5.87, 10.48], "Ti103": [1.59, 2.42, 8.87], "Ti104": [5.2, 2.29, 5.07], "Ti105": [4.44, 1.93, 8.4], "Ti106": [10.11, 10.49, 5.02], "Ti107": [7.96, 4.62, 2.05], "Cu108": [7.01, 7.44, 2.92]}}, "gap_in_hse06_ev": 4.23, "gap_in_r2scan_ev": 2.96, "levels": [{"charges": "0/−1", "above_valence_edge_in_hse06_ev": 1.84, "below_conduction_edge_in_hse06_ev": 2.4, "above_valence_edge_in_r2scan_ev": 0.34}, {"charges": "−1/−2", "above_valence_edge_in_hse06_ev": 1.3, "below_conduction_edge_in_hse06_ev": 2.94, "above_valence_edge_in_r2scan_ev": 1.12}, {"charges": "−2/−3", "above_valence_edge_in_hse06_ev": 3.57, "below_conduction_edge_in_hse06_ev": 0.66, "above_valence_edge_in_r2scan_ev": 2.6}, {"charges": "0/−2", "above_valence_edge_in_hse06_ev": 1.57, "below_conduction_edge_in_hse06_ev": 2.67, "above_valence_edge_in_r2scan_ev": 0.73}], "vertical_levels": [{"from_charge": "0", "to_charge": "−1", "above_valence_edge_in_hse06_ev": 4.1, "below_conduction_edge_in_hse06_ev": 0.14}, {"from_charge": "−1", "to_charge": "−2", "above_valence_edge_in_hse06_ev": 2.51, "below_conduction_edge_in_hse06_ev": 1.73}, {"from_charge": "−2", "to_charge": "−1", "above_valence_edge_in_hse06_ev": 0.26, "below_conduction_edge_in_hse06_ev": 3.97}, {"from_charge": "−2", "to_charge": "−3", "above_valence_edge_in_hse06_ev": 4.58, "below_conduction_edge_in_hse06_ev": -0.34, "notes_on_hse06": ["Here it lies within the conduction band."]}, {"from_charge": "−3", "to_charge": "−2", "above_valence_edge_in_hse06_ev": 2.16, "below_conduction_edge_in_hse06_ev": 2.07}], "u_by_charge_in_hse06_ev": {"−2": 2.28}, "states_in_hse06": [{"charge": "0", "unpaired_electrons": 1, "carriers": "on or beside the defect", "lowest_of_the_charges_tried_at_fermi_levels": "below 1.57 eV", "formation_energy_in_r2scan_ev": 9.94, "bonds_of_the_added_Cu": "O at 1.92, O at 1.94, O at 1.99, O at 2.08, O at 2.33 Å", "new_bonds_between_anions": ["O16–O50 at 1.44 Å"], "atoms_with_most_spin": [{"atom": "Cu108", "spin": 0.76}], "other_minima": [{"uncorrected_energy_over_this_in_hse06_ev": 0.4, "unpaired_electrons": 1, "carriers": "some trapped elsewhere in the film"}, {"uncorrected_energy_over_this_in_hse06_ev": 0.77, "unpaired_electrons": 1, "carriers": "some trapped elsewhere in the film"}, {"uncorrected_energy_over_this_in_hse06_ev": 0.98, "unpaired_electrons": 3, "carriers": "some trapped elsewhere in the film"}, {"uncorrected_energy_over_this_in_hse06_ev": 1.0, "unpaired_electrons": 1}, {"uncorrected_energy_over_this_in_hse06_ev": 1.01, "unpaired_electrons": 3}, {"uncorrected_energy_over_this_in_hse06_ev": 1.25, "unpaired_electrons": 3}, {"uncorrected_energy_over_this_in_hse06_ev": 1.39, "unpaired_electrons": 1}], "unpaired_electrons_tried_in_either_method": [1, 3], "starts": {"HSE06": 8, "r²SCAN": 17}, "largest_force_ev_per_angstrom": 0.042, "relaxed_positions_of_atoms_that_moved_over_0.15_angstrom": {"O1": [4.29, 4.17, 0.8], "O2": [4.42, 3.45, 4.04], "O3": [6.71, 5.57, 9.76], "O5": [0.7, 1.47, 9.44], "O6": [7.5, 3.51, 0.35], "O7": [5.55, 7.77, 9.65], "O8": [6.13, 8.52, 4.56], "O9": [3.39, 0.95, 10.26], "O10": [9.87, 1.93, 1.31], "O11": [4.72, 6.38, 3.44], "O12": [9.12, 4.1, 5.54], "O13": [9.71, 1.37, 4.09], "O14": [1.95, 7.62, 7.35], "O15": [6.74, 1.36, 4.21], "O16": [6.44, 7.24, 1.28], "O17": [1.54, 4.75, 0.65], "O18": [1.24, 2.94, 4.9], "O19": [9.86, 8.71, 7.82], "O21": [1.96, 1.77, 2.37], "O24": [5.46, 10.84, 5.66], "O25": [3.49, 8.67, 5.0], "O26": [8.58, 3.42, 3.11], "O27": [1.45, 10.72, 0.94], "O29": [9.34, 7.96, 3.19], "O30": [2.64, 4.62, 2.96], "O33": [10.8, 10.17, 3.21], "O35": [10.9, 2.64, 7.31], "O36": [5.15, 2.43, 6.98], "O37": [9.68, 9.55, 0.68], "O38": [9.43, 7.09, 9.78], "O39": [0.44, 6.98, 0.81], "O40": [6.69, 3.61, 5.12], "O41": [6.69, 1.02, 0.65], "O42": [3.12, 9.2, 10.0], "O43": [2.68, 1.72, 7.63], "O45": [5.76, 2.78, 9.63], "O46": [7.03, 4.77, 7.49], "O47": [3.35, 1.63, 5.06], "O48": [9.01, 11.03, 9.01], "O50": [7.71, 6.58, 1.17], "O51": [4.53, 1.65, 1.79], "O52": [4.95, 9.82, 0.83], "O53": [2.62, 10.27, 6.93], "O54": [0.27, 3.96, 9.55], "O55": [9.91, 5.39, 7.75], "O56": [1.84, 4.31, 7.25], "O57": [7.23, 9.77, 2.68], "O58": [10.66, 5.74, 3.35], "O59": [3.14, 3.43, 9.42], "O61": [0.88, 5.83, 5.46], "O62": [1.46, 7.67, 3.05], "O64": [1.62, 10.96, 4.63], "O66": [8.96, 6.87, 5.78], "O67": [0.83, 9.65, 9.01], "O68": [3.35, 6.64, 0.7], "O69": [7.48, 7.41, 8.19], "O70": [3.65, 6.04, 5.95], "O71": [7.73, 9.18, 10.36], "O72": [3.2, 9.96, 2.64], "Ti75": [4.53, 4.78, 2.68], "Ti76": [3.31, 5.16, 10.44], "Ti77": [9.37, 1.55, 7.81], "Ti78": [10.48, 7.12, 4.66], "Ti79": [0.29, 0.93, 2.26], "Ti80": [3.3, 0.47, 1.3], "Ti81": [7.4, 7.26, 10.25], "Ti83": [10.45, 8.7, 2.02], "Ti84": [9.61, 3.2, 10.77], "Ti86": [2.61, 2.86, 3.77], "Ti89": [2.7, 5.93, 7.43], "Ti90": [1.47, 5.91, 2.14], "Ti91": [8.24, 2.52, 4.68], "Ti92": [4.09, 8.24, 0.04], "Ti93": [1.11, 9.1, 7.21], "Ti94": [7.13, 3.94, 9.06], "Ti95": [2.21, 9.28, 3.93], "Ti97": [9.16, 7.03, 7.67], "Ti98": [1.97, 10.83, 10.0], "Ti100": [10.78, 4.49, 6.42], "Ti101": [9.54, 9.49, 9.62], "Ti103": [1.58, 2.96, 8.63], "Ti104": [5.24, 2.12, 5.22], "Ti105": [4.37, 1.83, 8.53], "Cu108": [7.43, 7.79, 3.32]}}, {"charge": "−1", "unpaired_electrons": 0, "carriers": "on or beside the defect", "formation_energy_in_r2scan_ev": 10.28, "correction_included_in_hse06_ev": 0.04, "bonds_of_the_added_Cu": "O at 1.79, O at 1.85, O at 1.87, O at 1.89, O at 2.29 Å", "other_minima": [{"uncorrected_energy_over_this_in_hse06_ev": 0.23, "unpaired_electrons": 2}], "unpaired_electrons_tried_in_either_method": [0, 2], "starts": {"HSE06": 4, "r²SCAN": 21}, "largest_force_ev_per_angstrom": 0.035, "relaxed_positions_of_atoms_that_moved_over_0.15_angstrom": {"O5": [0.36, 1.36, 9.59], "O8": [6.29, 8.32, 4.26], "O9": [2.88, 0.94, 9.99], "O11": [4.93, 6.24, 3.52], "O14": [2.21, 7.78, 7.38], "O19": [9.97, 8.53, 7.8], "O25": [3.56, 8.61, 4.84], "O29": [9.34, 8.01, 3.4], "O38": [9.68, 7.18, 9.85], "O39": [0.27, 6.91, 1.0], "O46": [7.03, 4.85, 7.55], "O54": [0.48, 3.83, 9.75], "O55": [9.65, 5.19, 8.11], "O56": [1.76, 4.21, 7.5], "O57": [7.24, 10.22, 2.69], "O58": [11.04, 6.05, 3.75], "O61": [0.77, 5.94, 6.11], "O62": [1.46, 8.16, 2.77], "O69": [7.43, 7.51, 8.48], "Ti78": [10.27, 7.19, 4.85], "Ti83": [10.41, 8.74, 2.19], "Ti89": [2.43, 5.94, 7.28], "Ti97": [9.09, 6.91, 7.95], "Ti99": [6.86, 10.08, 4.45], "Ti100": [10.71, 4.46, 6.75], "Ti102": [10.97, 5.94, 10.63], "Ti103": [1.52, 2.61, 8.77], "Cu108": [6.83, 7.29, 2.8]}}, {"charge": "−2", "unpaired_electrons": 1, "carriers": "on or beside the defect", "lowest_of_the_charges_tried_at_fermi_levels": "above 1.57 eV and below 3.57 eV", "formation_energy_in_r2scan_ev": 11.41, "correction_included_in_hse06_ev": 0.12, "bonds_of_the_added_Cu": "O at 1.93, O at 1.96, O at 2.00, O at 2.03, O at 2.28 Å", "atoms_with_most_spin": [{"atom": "Cu108", "spin": 0.75}], "unpaired_electrons_tried_in_either_method": [1], "starts": {"HSE06": 3, "r²SCAN": 13}, "largest_force_ev_per_angstrom": 0.017, "relaxed_positions_of_atoms_that_moved_over_0.15_angstrom": {"O2": [4.41, 3.38, 3.88], "O11": [4.93, 6.27, 3.51], "O14": [2.21, 7.77, 7.4], "O20": [4.91, 10.93, 8.25], "O25": [3.55, 8.64, 4.85], "O29": [9.35, 7.98, 3.42], "O38": [9.69, 7.14, 9.86], "O39": [0.28, 6.88, 1.03], "O46": [6.95, 4.79, 7.55], "O55": [9.56, 5.1, 8.14], "O56": [1.75, 4.2, 7.52], "O57": [7.18, 10.12, 2.65], "O58": [11.15, 6.13, 3.8], "O61": [0.68, 5.94, 6.2], "O62": [1.53, 8.24, 2.71], "O68": [3.28, 6.99, 1.28], "O69": [7.48, 7.45, 8.46], "O70": [3.48, 6.01, 5.84], "O72": [3.7, 10.09, 2.48], "Ti73": [6.7, 10.09, 0.95], "Ti75": [4.57, 4.78, 2.58], "Ti78": [10.26, 7.18, 4.88], "Ti83": [10.43, 8.74, 2.2], "Ti89": [2.43, 5.92, 7.3], "Ti92": [4.14, 8.35, 0.44], "Ti95": [2.52, 9.51, 3.67], "Ti96": [5.84, 2.59, 0.7], "Ti97": [9.12, 6.86, 7.94], "Ti100": [10.7, 4.42, 6.79], "Ti102": [10.97, 5.9, 10.67], "Cu108": [6.84, 7.33, 2.86]}}, {"charge": "−3", "unpaired_electrons": 0, "carriers": "on or beside the defect", "lowest_of_the_charges_tried_at_fermi_levels": "above 3.57 eV", "formation_energy_in_r2scan_ev": 14.01, "correction_included_in_hse06_ev": 0.3, "bonds_of_the_added_Cu": "O at 1.94, O at 1.98, O at 2.00 Å", "other_minima": [{"uncorrected_energy_over_this_in_hse06_ev": 0.04, "unpaired_electrons": 2, "carriers": "some trapped elsewhere in the film"}], "unpaired_electrons_tried_in_either_method": [0, 2], "starts": {"HSE06": 5, "r²SCAN": 12}, "largest_force_ev_per_angstrom": 0.021, "relaxed_positions_of_atoms_that_moved_over_0.15_angstrom": {"O2": [4.42, 3.38, 3.89], "O7": [5.27, 7.66, 9.7], "O8": [6.09, 8.54, 4.58], "O11": [4.93, 6.3, 3.48], "O14": [2.19, 7.75, 7.42], "O16": [5.8, 8.18, 1.18], "O19": [9.98, 8.52, 7.78], "O20": [4.91, 10.94, 8.26], "O25": [3.5, 8.63, 4.84], "O26": [8.55, 3.33, 3.18], "O29": [9.41, 7.95, 3.42], "O30": [2.77, 4.81, 2.98], "O38": [9.75, 7.13, 9.82], "O39": [0.27, 6.85, 1.03], "O40": [6.62, 3.58, 5.18], "O41": [6.73, 1.02, 0.66], "O46": [6.91, 4.75, 7.53], "O50": [7.49, 6.28, 1.18], "O54": [0.47, 3.78, 9.73], "O55": [9.53, 5.08, 8.12], "O56": [1.74, 4.2, 7.51], "O57": [7.13, 10.04, 2.64], "O58": [11.21, 6.13, 3.81], "O60": [7.67, 5.61, 3.73], "O61": [0.64, 5.95, 6.22], "O62": [1.58, 8.24, 2.65], "O68": [3.24, 6.94, 1.09], "O69": [7.51, 7.4, 8.43], "O70": [3.46, 6.02, 5.83], "O71": [8.02, 9.01, 10.67], "O72": [3.72, 10.2, 2.55], "Ti73": [6.66, 10.0, 0.95], "Ti75": [4.62, 4.78, 2.59], "Ti78": [10.36, 7.14, 4.94], "Ti83": [10.46, 8.72, 2.19], "Ti89": [2.48, 5.91, 7.32], "Ti90": [1.79, 6.19, 2.03], "Ti92": [4.16, 8.31, 0.27], "Ti95": [2.52, 9.53, 3.66], "Ti96": [5.87, 2.54, 0.7], "Ti97": [9.15, 6.86, 7.9], "Ti100": [10.68, 4.4, 6.8], "Ti102": [10.97, 5.89, 10.66], "Cu108": [7.46, 7.6, 3.58]}}]}